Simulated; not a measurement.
{"formula": "Nb2AlC", "space_group": "P6_3/mmc", "property": "dilute substitutional solute", "of": {"solute": "Sn"}, "method": {"name": "r²SCAN supercell, relaxed in a fixed cell and corrected for its strain", "program": "dft", "known_error": "In pure non-magnetic metals, plain r²SCAN missed 22 measured heats of solution by 0.13 eV on average and up to 0.5, 32 changes of volume by 0.6 Å³ and up to 3.8, with transition metals' the worst, and 18 bindings with a vacancy by 0.07 eV and up to 0.2, and all three heats at saturation were 0.3 to 0.7 eV too high; no compound was checked."}, "notes": ["One atom of Sn took the place of one of Al or Nb or C in a supercell of 72 atoms that repeats every 9.3 Å, and the atoms were relaxed in the fixed cell. Each of three unlike sites was calculated.", "Only the kinds of vacancy beside the solute were calculated, and the host's commonest may be another."], "structure": {"cell": {"a": 3.104, "c": 13.954}, "sites": [["Nb", "4f", "1/3", "2/3", 0.5894], ["Al", "2c", "1/3", "2/3", 0.25], ["C", "2a", 0, 0, 0]], "relaxed_in": "r²SCAN", "starting_structure": "a calculated one from the Materials Project"}, "values": {"replaces": "Al", "heat_of_solution_from_its_element_eV": -0.15, "chemical_potential_of_the_replaced_atom_for_that_heat_from_its_element_eV": -0.49, "heat_of_solution_at_saturation_eV": -0.11, "change_of_volume_Å3_per_solute_atom": 6.4, "strongest_binding_with_a_neighbouring_vacancy_that_is_not_rare_at_that_chemical_potential_eV": 0.36, "that_vacancy_is_of": "Al"}, "ground_state": {"method": "r²SCAN", "program": "dft", "energy_above_hull_meV_per_atom": 1, "magnetic_order": "none"}, "notes_on_the_results": {"notes": ["Its heat of solution on Al is −0.15 eV, counted from grey Sn (space group Fd-3m), so dissolving it gives off heat. That is for the growth of the host that favours the solute most, with a chemical potential, counted from the element at 0 K, of −0.49 eV for Al, in equilibrium with solid NbAl₃ from the Materials Project, solid Nb₆C₅ from the Materials Project and solid Nb₃Al₂C from the Materials Project. The heat would be 3.46 eV on Nb and 7.24 eV on C, in the growth that favours each. At saturation the heat on Al is −0.11 eV, with chemical potentials, counted from the elements at 0 K, of −0.04 eV for Sn and −0.49 eV for Al, in equilibrium with solid NbAl₃ from the Materials Project, solid Nb₆C₅ from the Materials Project, solid Nb₃Al₂C from the Materials Project and solid Nb₂SnC from the Materials Project. With little or no cost even then, it may dissolve far beyond the dilute limit, or form a compound that isn't listed. r²SCAN puts grey tin about 0.1 eV too low beside the metal, which raises a heat that is counted from it.", "With the Sn on Al, relaxing moves the nearest atoms: 6 Nb by 0.03 Å outwards; 6 Al by 0.07 Å outwards. The Sn stays on the site, and as nearest neighbours has 6 Nb at 2.90 Å and 6 Al at 3.17 Å. By the cell's stress and the host's bulk modulus, each atom of Sn would swell the crystal by 6.4 Å³, or 44% of a mean atom's volume. For the fixed cell's strain, 0.02 eV has been taken off its energy there. This state has no moments, and no run started with one on the solute.", "On Nb the Sn would change the volume by +5.8 Å³, ends 0.68 Å off the site, and has 3 C at 2.70 Å, 3 Al at 2.72 Å and 6 Nb at 3.15 Å. On C it would change the volume by +22.5 Å³, and has 6 Nb at 2.50 Å.", "Its binding energy with a vacancy of Al at 3.10 Å is 0.36 eV, so they attract. There the Sn, which is on Al, moves 0.13 Å towards the empty site. With other neighbours it is 0.45 eV for Nb at 2.87 Å. Each is counted from the solute and the vacancy in cells of their own, with every cell corrected for its strain. A lone vacancy takes 2.76 eV on Al and 3.54 eV on Nb, in the growth for which the heat of solution is given. A kind that takes over 0.3 eV more than the cheapest is rare, and its binding doesn't count.", "No site between the atoms was calculated. Each cell was relaxed again after the Sn, or a lone vacancy's neighbour, had been pushed 0.3 Å off its place, so that no symmetry could hold it. That gained no more than 0.02 eV. A lower form may still have been missed. Zero-point motion and the entropy of vibrations are left out."]}, "run_times": {"this_property": ["Choice of a supercell: 4 s on 16 vCPUs (AMD EPYC).", "r²SCAN single point (8 atoms, 2,205 k-points): 12 s on 4 vCPUs (AMD EPYC).", "r²SCAN single point, 2 runs (8 atoms, 2,205 k-points): 15 to 16 s each on 4 vCPUs (AMD EPYC).", "r²SCAN single point, 14 runs: from 33 s (71 atoms, 18 k-points, spin-polarised) to 4.0 min (71 atoms, 245 k-points) on 16 vCPUs (AMD EPYC), summing to 22 min.", "r²SCAN relaxation in a fixed cell, 21 runs (18 k-points): from 20 s (72 atoms, 4 steps) to 66 s (71 atoms, 6 steps) on 16 vCPUs (AMD EPYC), summing to 16 min.", "Together these used 10 vCPU-hours.", "Its runs, timed or not, include those on the perfect crystal, but not any shared ones behind its elements' energies and its competing phases."]}}